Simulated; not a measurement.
{"material": "amorphous Ge₁₄Te₄₆Se₄₀", "family": "selector and phase-change alloys", "design": {"base": "Te", "second": "Ge", "second_percent": 14, "third": "Se", "third_percent": 40, "fourth": null, "fourth_percent": 0}, "nominal_atomic_percent": {"Ge": 14.0, "Se": 40.0, "Te": 46.0}, "method": "One cell of this glass, which learned potentials quenched from the melt and DFT then relaxed. One cell's values scatter about the glass's. The melts were cooled under a load, which was chosen to bring six trial glasses near their measured densities. So fast a quench leaves more disorder than a real glass has, and the composition may really crystallise or unmix. The cells were relaxed in r²SCAN+rVV10 at one k-point, without spin, first by VASP and then more tightly by our DFT code, which moved this cell's atoms by up to 1.15 Å. The density, the neighbours, the spectrum and HSE06's levels are our DFT code's, of the cells as it left them. The moduli, the formation energy and any dielectric constant are VASP's, of the cells as VASP had left them. A cell counts as relaxed if no force is over 0.15 eV/Å. A learned potential proposes how the ions follow a strain or a field, and directions in which it slides are pinned. That can leave one cell's modulus a fifth too high. The moduli are Voigt's averages, an upper bound. Neighbours are counted within 0.4 Å of the sum of their covalent radii but not across four-membered rings, and their means are over the atoms. The mean bond length averages each kind of bond's median. The formation energy is from the elements' crystals and molecules, whose runs had their own cutoff and k-meshes, with no correction. The electrons' responses are plain r²SCAN's. The spectrum is our DFT code's, of independent electrons on a 2×2×2 mesh, with the empty bands raised by HSE06's shift. Tauc's line is fitted where α is 100,000 to 400,000 per cm. The index is at 1550 nm, from that spectrum alone. The index leaves out the defects' absorption, below the Tauc gap or under 0.25 eV in r²SCAN. From that cut up to the foot of the range of Tauc's fit, or to 0.2 eV above the cut if that is higher, ε₂ is capped by a curve of Tauc's form, (1 − cut/E)², which is scaled to meet the spectrum there, so that ε₂ falls to zero with no step. That shape is a choice. The cut, and the share of ε₂ that the cap keeps, are the whole glass's. A nearly gapless cell's index can be a fifth from the others'. The gap between a cell's HSE06 levels is left out where its gap at Γ in r²SCAN+rVV10 is under 0.25 eV, as such a cell may have a lower state with spin.", "check_against_measurements": {"summary": "Against measurements on chalcogenide films and glasses, this method's mean error, and its root-mean-square error in a change, were: density 3% low and 4% (32 cases, and 1 with no value); Young's modulus 14% low and 20% (32 cases); index 7% high and 11% (18 cases); dielectric constant κ 4% high and 24% (8 cases, and 2 with no value); Tauc gap 22% low and 29% (27 cases). Over amorphous materials of all sorts, they were 1% high and 2% for 50 bond lengths, and 1% high and 13% for 53 coordination numbers. Between like materials the Tauc gap did no better than predicting no change. There were too few cases to judge dielectric constant κ. No formation energy or thermal conductivity was compared. The check didn't have the cap on the spectrum, or our DFT code's relaxation, spectra and levels, so the errors with those are untested.", "properties": {"density": {"bar": "met", "least_change_taken_as_resolved": "10%"}, "Young's modulus": {"bar": "missed, with an error in a change of 20%, against a bar of 13% and 44% for predicting no change", "least_change_taken_as_resolved": "22%"}, "refractive index": {"bar": "missed, with an error in a change of 11%, against a bar of 3.5% and 22% for predicting no change", "least_change_taken_as_resolved": "13%"}, "mean bond length": {"bar": "missed, with an error in a change of 2.7% among films, against a bar of 2% and 22% for predicting no change", "least_change_taken_as_resolved": "4%"}, "mean coordination number": {"bar": "missed, with an error in a change of 13% (15% among films), against a bar of 10% and 69% for predicting no change", "least_change_taken_as_resolved": "17%"}}, "failed": {"Tauc gap, between like materials": "an error in a change of 29%, against a bar of 9% and 24% for predicting no change"}}, "atoms_in_the_cell": {"Ge": 14, "Se": 40, "Te": 46}, "density_g_per_cm3": 4.961, "youngs_modulus_gpa": null, "mean_coordination": 2.36, "mean_bond_length_angstrom": 2.556, "formation_energy_ev_per_atom": -0.019, "refractive_index": 3.271, "tauc_gap_ev": 1.0, "bulk_modulus_gpa": null, "shear_modulus_gpa": null, "hse06_gap_between_levels_at_gamma_ev": null, "failures": ["It gave no response to a field. As VASP had left it, its gap in r²SCAN is under 0.25 eV, which is too narrow for a finite field."], "structure_from_the_learned_potential": {"cubic_cell_side_angstrom": 14.871, "positions_angstrom": {"Ge": [[12.621, 1.737, 9.654], [12.212, 1.375, 4.54], [14.493, 8.116, 6.519], [6.761, 3.292, 0.876], [10.054, 3.985, 5.808], [12.457, 6.948, 12.33], [8.232, 3.538, 13.154], [3.462, 13.794, 3.623], [13.397, 3.56, 12.024], [1.073, 5.699, 12.934], [12.513, 5.993, 4.324], [0.43, 3.011, 4.232], [7.502, 3.057, 7.407], [8.954, 2.093, 10.46]], "Se": [[6.548, 0.895, 0.83], [5.813, 4.303, 2.714], [10.197, 5.515, 4.011], [2.931, 13.234, 9.562], [0.801, 6.207, 0.337], [12.903, 8.035, 3.183], [7.072, 6.702, 6.005], [8.628, 1.224, 12.65], [12.218, 3.109, 6.177], [12.095, 4.882, 13.471], [5.974, 4.09, 13.627], [5.335, 11.426, 12.635], [12.654, 1.33, 12.02], [11.41, 1.756, 2.297], [9.126, 4.393, 11.117], [13.163, 4.062, 9.715], [0.765, 3.365, 12.788], [13.586, 10.109, 7.244], [6.975, 1.645, 9.232], [4.753, 0.813, 4.301], [3.023, 14.272, 12.936], [14.49, 0.794, 4.587], [12.838, 6.388, 6.653], [9.086, 4.803, 7.848], [1.294, 4.17, 6.124], [1.588, 7.533, 7.741], [2.379, 14.27, 1.598], [10.323, 6.979, 0.312], [14.624, 6.947, 11.367], [4.981, 11.93, 3.476], [2.384, 2.808, 2.949], [10.781, 14.542, 5.388], [8.522, 2.215, 5.422], [10.454, 1.102, 8.936], [5.362, 3.575, 6.523], [2.034, 13.31, 5.423], [3.038, 7.57, 5.87], [14.123, 0.534, 8.345], [13.955, 4.569, 2.996], [9.079, 3.89, 0.48]], "Te": [[14.467, 12.646, 1.79], [8.536, 12.775, 7.586], [11.876, 11.795, 2.599], [5.927, 12.424, 8.38], [6.733, 6.674, 9.952], [3.148, 0.417, 8.071], [8.408, 8.517, 7.303], [9.112, 9.008, 1.713], [1.503, 2.094, 9.464], [7.982, 12.539, 0.608], [13.19, 10.832, 11.907], [6.805, 14.212, 4.693], [0.498, 7.951, 4.011], [10.151, 9.441, 5.426], [5.188, 0.663, 12.609], [3.845, 3.548, 10.476], [6.815, 13.337, 11.973], [7.24, 10.016, 14.581], [13.584, 12.934, 10.019], [10.602, 13.146, 14.604], [7.089, 6.689, 2.117], [10.521, 13.597, 11.819], [13.809, 14.347, 14.577], [4.836, 10.111, 7.218], [4.383, 5.142, 8.269], [0.71, 11.54, 13.083], [0.681, 8.735, 14.709], [5.821, 7.982, 4.179], [11.018, 7.476, 10.175], [12.385, 12.566, 5.205], [0.889, 11.75, 8.646], [8.71, 7.913, 11.629], [3.776, 12.687, 14.781], [3.276, 8.807, 13.521], [2.174, 10.194, 11.13], [3.459, 6.243, 12.066], [13.538, 1.982, 0.933], [1.174, 10.921, 4.637], [4.766, 8.646, 9.566], [3.079, 10.377, 2.638], [8.598, 11.093, 3.846], [12.034, 8.65, 14.276], [10.142, 10.853, 8.795], [8.376, 0.317, 2.545], [9.41, 11.023, 11.48], [2.983, 5.056, 4.399]]}}, "structure_relaxed_by_dft": {"cubic_cell_side_angstrom": 14.982, "positions_angstrom": {"Ge": [[12.506, 1.789, 9.993], [12.43, 1.366, 4.553], [14.67, 8.076, 6.569], [6.805, 3.283, 1.061], [10.14, 3.943, 5.887], [12.454, 7.135, 12.563], [8.189, 3.526, 13.392], [3.732, 13.872, 3.641], [13.263, 3.695, 12.323], [1.0, 5.707, 13.085], [12.698, 5.913, 4.405], [0.533, 3.012, 4.423], [7.528, 3.167, 7.476], [8.876, 2.136, 10.661]], "Se": [[6.645, 0.891, 0.953], [5.917, 4.225, 2.964], [10.373, 5.438, 4.064], [2.863, 13.23, 9.587], [0.963, 6.312, 0.376], [13.184, 7.958, 3.209], [7.134, 6.718, 6.069], [8.442, 1.21, 12.814], [12.279, 3.015, 6.292], [12.073, 5.126, 13.798], [5.95, 4.128, 13.951], [5.084, 11.767, 12.405], [12.433, 1.476, 12.365], [11.713, 1.839, 2.314], [9.134, 4.403, 11.379], [13.078, 4.106, 9.986], [0.554, 3.391, 12.961], [13.675, 10.063, 7.086], [6.936, 1.812, 9.338], [5.077, 0.649, 4.576], [2.803, 14.835, 13.098], [14.715, 0.801, 4.764], [13.064, 6.293, 6.719], [9.194, 4.826, 7.921], [1.333, 4.197, 6.359], [1.558, 7.662, 8.015], [2.577, 14.701, 1.756], [10.727, 7.629, 1.094], [14.644, 7.04, 11.617], [5.158, 11.971, 3.303], [2.549, 2.952, 3.199], [11.028, 14.576, 5.291], [8.517, 2.253, 5.505], [10.395, 1.146, 9.145], [5.301, 3.684, 6.725], [2.19, 13.302, 5.356], [3.212, 7.486, 6.358], [14.016, 0.546, 8.697], [14.199, 4.541, 3.138], [9.1, 3.884, 0.578]], "Te": [[14.778, 12.609, 1.595], [8.877, 12.725, 7.169], [12.334, 11.698, 2.52], [6.24, 12.492, 7.899], [6.83, 6.766, 10.14], [2.999, 0.356, 8.193], [8.585, 8.518, 7.208], [8.676, 9.061, 1.352], [1.46, 2.009, 9.752], [7.913, 12.715, 0.353], [13.234, 10.62, 11.757], [7.117, 14.136, 4.639], [0.639, 7.85, 4.073], [10.427, 9.105, 5.286], [5.138, 0.815, 12.787], [3.842, 3.364, 10.621], [6.089, 13.736, 11.194], [6.907, 10.586, 13.874], [13.566, 13.115, 10.097], [10.563, 13.039, 14.533], [7.065, 6.597, 2.232], [10.466, 13.736, 11.85], [13.998, 14.433, 14.689], [5.014, 10.112, 7.227], [4.308, 5.171, 8.53], [0.593, 11.499, 12.954], [0.836, 8.844, 14.758], [5.831, 7.957, 4.249], [11.136, 7.538, 10.315], [12.624, 12.591, 5.116], [0.745, 11.94, 8.697], [8.799, 8.1, 11.667], [3.425, 13.097, 14.855], [3.27, 8.797, 13.355], [2.076, 10.129, 11.036], [3.358, 6.09, 12.056], [13.859, 1.926, 0.972], [1.597, 10.797, 4.776], [5.137, 8.935, 9.73], [3.162, 10.523, 2.484], [9.071, 10.766, 3.588], [11.974, 9.164, 14.18], [10.434, 10.925, 8.668], [8.575, 0.302, 2.492], [9.337, 11.264, 11.142], [2.899, 5.241, 4.62]]}}, "structure_as_vasp_had_left_it": {"cubic_cell_side_angstrom": 14.936, "positions_angstrom": {"Ge": [[12.593, 1.71, 9.739], [12.302, 1.416, 4.552], [14.625, 8.084, 6.603], [6.91, 3.298, 0.977], [10.071, 4.047, 5.817], [12.51, 6.955, 12.495], [8.277, 3.471, 13.239], [3.568, 13.923, 3.507], [13.335, 3.564, 12.15], [1.056, 5.588, 13.002], [12.608, 6.028, 4.408], [0.451, 3.1, 4.289], [7.511, 3.104, 7.399], [8.937, 2.061, 10.493]], "Se": [[6.691, 0.881, 0.976], [6.018, 4.426, 2.784], [10.274, 5.641, 4.072], [2.827, 13.244, 9.522], [0.845, 6.182, 0.333], [13.081, 8.096, 3.289], [7.084, 6.678, 5.938], [8.621, 1.152, 12.679], [12.226, 3.138, 6.215], [12.106, 4.915, 13.668], [6.033, 4.024, 13.783], [4.902, 11.613, 12.307], [12.575, 1.321, 12.11], [11.5, 1.844, 2.319], [9.18, 4.332, 11.206], [13.155, 4.034, 9.82], [0.655, 3.26, 12.867], [13.606, 10.03, 7.251], [6.949, 1.72, 9.245], [4.856, 0.834, 4.359], [2.989, 14.579, 12.85], [14.606, 0.876, 4.614], [13.037, 6.291, 6.732], [9.104, 4.823, 7.882], [1.332, 4.215, 6.233], [1.63, 7.663, 7.947], [2.427, 14.527, 1.543], [10.644, 7.199, 0.736], [14.661, 6.874, 11.476], [5.056, 12.047, 3.352], [2.433, 3.039, 3.0], [10.917, 14.622, 5.43], [8.52, 2.294, 5.387], [10.442, 1.07, 8.974], [5.292, 3.61, 6.633], [2.039, 13.385, 5.276], [3.173, 7.598, 6.175], [14.049, 0.538, 8.354], [14.036, 4.643, 3.058], [9.197, 3.86, 0.46]], "Te": [[14.539, 12.628, 1.794], [8.671, 12.847, 7.673], [12.042, 11.792, 2.709], [5.987, 12.633, 8.315], [6.794, 6.737, 10.069], [3.045, 0.346, 8.048], [8.465, 8.428, 7.268], [8.993, 9.393, 1.628], [1.372, 2.063, 9.39], [7.793, 12.839, 14.798], [13.314, 10.676, 11.688], [6.861, 14.274, 4.805], [0.602, 7.921, 4.074], [10.219, 9.455, 5.447], [5.274, 0.696, 12.597], [3.763, 3.396, 10.478], [6.72, 13.237, 11.984], [6.905, 10.188, 14.873], [13.629, 12.896, 9.95], [10.718, 13.288, 14.544], [7.163, 6.818, 2.067], [10.644, 13.592, 11.774], [13.772, 14.331, 14.702], [4.955, 10.275, 7.312], [4.375, 5.165, 8.414], [0.669, 11.489, 12.988], [0.664, 8.705, 14.72], [5.824, 7.99, 4.144], [11.052, 7.494, 10.36], [12.516, 12.655, 5.295], [0.848, 11.724, 8.56], [8.728, 7.903, 11.812], [3.546, 12.864, 14.654], [3.303, 8.682, 13.499], [2.179, 9.981, 11.182], [3.428, 6.048, 12.059], [13.583, 1.985, 0.894], [1.611, 10.845, 4.811], [5.032, 8.89, 9.716], [3.133, 10.529, 2.488], [8.6, 11.15, 3.99], [12.231, 8.732, 14.425], [10.113, 10.794, 8.868], [8.489, 0.145, 2.611], [9.512, 11.019, 11.562], [2.865, 5.285, 4.481]]}}, "notes_on_the_results": {"why_null": "Values of hse06_gap_between_levels_at_gamma_ev that aren't known to be sound are left out. Values of youngs_modulus_gpa, bulk_modulus_gpa and shear_modulus_gpa that aren't known to be sound are left out."}, "run_times": ["melt and quench on a learned NEP in LAMMPS, and an anneal on PET-MAD-S 1.6, 6 runs (100 atoms): 646 to 1,475 s each on 4 vCPUs (AMD EPYC, Intel Xeon).", "r²SCAN+rVV10 relaxation in our DFT code, 6 runs (100 atoms): 146 to 352 s each on 8 vCPUs (AMD EPYC).", "r²SCAN optical spectrum and HSE06 levels in our DFT code, 6 runs (100 atoms): 116 to 274 s each on 16 vCPUs (AMD EPYC, Intel Xeon)."]}